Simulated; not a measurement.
{"formula": "RbRuOsO6", "space_group": "Imma", "property": "band gap", "method": {"name": "HSE06, without phonons or spin–orbit coupling", "program": "dft", "known_error": "In our one test on a magnet of a 4d or 5d metal HSE06's gap was about 2 eV wider than the measured one, and in 44 magnetic insulators of 3d metals it missed by 0.7 eV on average."}, "notes": ["Whether the gap is direct is judged in the zone of the magnetic cell, which is twice as large as the crystal's primitive cell and folds its bands.", "HSE06 with spin–orbit coupling isn't set up here for magnets.", "Spin–orbit coupling, which is left out, may change this gap.", "The remaining notes are on the crystal's structure and ground state.", "Without a U, r²SCAN can turn an insulating oxide or halide with moments into a metal.", "The magnetic orders were compared without spin–orbit coupling, which is strong on Ru and Os, and can change which is lowest.", "r²SCAN can give a metal moments that are too large, or that the real one lacks, and can choose the wrong order."], "caution": "Some of these results are doubtful; see the notes after them.", "values": {"band_gap_eV": 0.32, "gap_type": "indirect", "least_direct_gap_eV": 0.45, "band_gap_with_spin_orbit_eV": null}, "structure": {"cell": {"a": 7.092, "b": 7.191, "c": 10.105}, "sites": [["Rb", "4e", 0, 0.25, 0.6238], ["Ru", "4c", 0.25, 0.25, 0.25], ["Os", "4a", 0, 0, 0], ["O", "4e", 0, 0.25, 0.3155], ["O", "4e", 0, 0.25, 0.9356], ["O", "16j", 0.1888, 0.055, 0.1231]], "relaxed_in": "r²SCAN", "starting_structure": "a calculated one from the Alexandria database"}, "ground_state": {"method": "r²SCAN", "program": "dft", "energy_above_hull_meV_per_atom": 26, "band_gap_eV": 0.0, "band_gap_with_spin_orbit_eV": 0.0, "magnetic_order": "antiferromagnetic"}, "notes_on_the_results": {"notes": ["HSE06 can hold up moments and open a false gap in a compound of a 4d or 5d metal that is really a metal, as many ruthenates and molybdates are.", "The remaining notes are on the crystal's structure and ground state.", "In its magnetic order, a distortion shifts atoms by up to 0.07 Å, which is averaged out in the structure that is given."]}, "run_times": {"this_property": ["HSE06 single point with band energies, 3 runs (36 atoms, 32 k-points, spin-polarised): from 3.1 min to 5.8 min (both of those: bands at 5 k-points) on 32 vCPUs (Intel Xeon), summing to 12 min.", "PBEsol+U single point, 8 runs (36 atoms, 4 k-points, spin-polarised): 17 to 42 s each on 4 vCPUs (Intel Xeon), summing to 3.8 min.", "PBEsol+U search for the lowest filling of the orbitals (36 atoms, 4 k-points, spin-polarised, light settings): 4.3 min on 4 vCPUs (Intel Xeon).", "Together these used 7.2 vCPU-hours."]}}